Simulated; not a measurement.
{"formula": "AgMg2GaTe4", "space_group": "I-42m", "property": "point defect", "of": {"defect": "N on Te's site"}, "method": {"name": "HSE06 supercell at one k-point, with the atoms held where r²SCAN+rVV10 left them after a search in PBEsol, and corrected for its size", "program": "VASP 6.6.1, with our DFT code for the band gap and the permittivities, and pydefect 0.10.1 for the correction", "known_error": "Only two deep acceptors' levels were checked, which were 0.06 and 0.13 eV deeper than measured."}, "notes": ["Charges from +1 to −1 were calculated, in a supercell of 48 atoms whose images lie 11.9 Å apart. There, at one mean-value k-point, away from Γ, VASP relaxed ten defect structures with PBEsol, and then, with r²SCAN+rVV10, the best at each charge that the defect held. A relaxation stops, often at its first step in the second functional, once it is predicted to gain under 4 meV more in the first or 8 meV in the second, and that gain is counted. One that runs out of steps may have up to 50 meV left. The size correction (after Kumagai and Oba) uses a static permittivity of 8.9.", "Only the nearest neighbours are listed, so longer bonds may be left out.", "The remaining notes are on the crystal's structure and ground state.", "r²SCAN+rVV10 puts Cu's and Ag's filled d levels too high, so such a compound's gap is typically 0.6 to 1.1 eV too narrow, and can close.", "With spin–orbit coupling a gap in r²SCAN+rVV10 is usually too narrow, so it needn't be nearer the real one than the gap without."], "caution": "Some of these results are doubtful; see the notes after them.", "values": {"host_band_gap_eV": 2.18, "stable_charges": [0, -1], "transition_levels": [{"charges": "0/-1", "above_valence_band_eV": null, "below_conduction_band_eV": null}]}, "structure": {"cell": {"a": 6.403, "c": 12.398}, "sites": [["Ag", "2a", 0, 0, 0], ["Mg", "4d", 0, 0.5, 0.25], ["Ga", "2b", 0, 0, 0.5], ["Te", "8i", 0.2383, 0.2383, 0.3792]], "relaxed_in": "r²SCAN+rVV10", "starting_structure": "a calculated one from the Alexandria database"}, "ground_state": {"method": "r²SCAN+rVV10", "program": "our DFT code", "energy_above_hull_meV_per_atom": 15, "magnetic_order": "none"}, "notes_on_the_results": {"notes": ["VASP then ran HSE06 on two of the defect's structures and on the perfect cell, with the atoms held. Those are the states that were stable in r²SCAN or might become so, and the hybrid hasn't tested any other charge. The valence-band top is the perfect cell's highest level, moved by r²SCAN's step from its k-point to the true top, and the gap of 2.2 eV is HSE06's by our DFT code. These values leave out spin–orbit coupling, which narrows the ground state's gap by 0.20 eV.", "A carrier is widely spread in the hybrid. In so small a cell its exchange with itself and the size correction then make its level too deep, so that isn't settled. In our tests such acceptors came out 0.15 to 0.35 eV deeper than measured.", "As the Fermi level rises through the gap, the defect's charge goes from 0 to −1. (0/−1) isn't settled, and came out 0.17 eV above the valence-band top and 2.01 eV below the conduction-band bottom. No positive state was found to be stable in the gap.", "Counting from the valence-band top, the study from r²SCAN+rVV10's energies, in the same gap, has (0/−1) not settled.", "At a charge of −1, it has 1 Ga at 1.90 Å, 2 Mg at 2.03 Å and 1 Ag at 2.30 Å, where Te had 1 Ga at 2.63 Å, 2 Mg at 2.78 Å and 1 Ag at 2.80 Å, and lies 0.3 Å off the site, and one Ag atom has moved 0.8 Å towards the defect's site. At a charge of 0, with one unpaired electron and 35% of the atoms' spin on two Te, it has 1 Ga at 1.90 Å, 2 Mg at 2.03 Å and 1 Ag at 2.29 Å, where Te had 1 Ga at 2.63 Å, 2 Mg at 2.78 Å and 1 Ag at 2.80 Å, and one Ag atom has moved 0.7 Å towards the defect's site.", "At a charge of 0 a carrier has a wide orbital, which in so small a cell gains up to 0.09 eV too much by exchange with itself, so it may be bound that much less."]}, "run_times": {"this_property": ["Our DFT code, r²SCAN single point, 2 runs (8 atoms): 10 s (36 k-points) and 12 s (147 k-points) on 4 vCPUs (AMD EPYC).", "Our DFT code, r²SCAN single point with band energies, 3 runs (8 atoms): from 8 s (36 k-points, bands at 3 k-points) to 14 s (36 k-points, bands at 39 k-points) on 4 vCPUs (AMD EPYC), summing to 35 s.", "Our DFT code, HSE06 single point with band energies (8 atoms, 75 k-points, bands at 2 k-points): 93 s on 16 vCPUs (AMD EPYC).", "Our DFT code, r²SCAN DFPT Γ-point phonons, permittivity and Born charges with their ground state (8 atoms, 75 k-points, 7×7×7 k-mesh for the density and further k-points of its own for the field's response): 78 s on 16 vCPUs (AMD EPYC).", "pydefect, finite-size charge corrections, 14 runs: 2 to 3 s each on 4 vCPUs, summing to 33 s.", "Its runs, timed or not, include those on the perfect crystal, and the semilocal search for the defect's structures."]}}